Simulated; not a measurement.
{"conductor": "Ru (hcp)", "space_group": "P6_3/mmc (194)", "shape": "a free-standing (10-10) film with both faces ending in Ru that, as cut, lies 0.78 Å above the next layer", "atoms_in_the_bare_cut's_repeat": "Ru8", "nominal_thickness_nm_at_r²SCAN's_lattice": 0.94, "series": ["The (10-10) films of Ru (hcp) with both faces ending in Ru that, as cut, lies 0.78 Å above the next layer"], "about": "The ballistic conductance counts the channels that are open along the current, with the atoms at rest. It's the most that this perfect periodic structure could pass, with ideal contacts, and isn't a resistivity: a real line conducts far less once it's longer than a mean free path, and roughness can scatter its surface's states most.", "method": "Plane-wave PAW DFT in VASP, in r²SCAN, PBEsol, RPBE and PBEsol+SOC, at 450 eV, with the datasets Ru_pv, about 15 Å of vacuum and no dipole correction. The structure is r²SCAN's, and in PBEsol and RPBE it's scaled evenly to that method's own bulk volume, without being relaxed again. PBEsol+SOC adds spin–orbit coupling to PBEsol's converged potential, without further self-consistency. The self-consistent run, which gives the work function, has a Gaussian smearing of 0.06 eV, and k-points that span 60 Å or more. In its fixed potential we took the bands and their slopes at 1659 k-points in r²SCAN, on a mesh that is 3 times as fine near the Fermi level. Our own script then continued each level linearly across its cell of that mesh, found the chemical potential at 300 K, and averaged the number of open channels over the electrons' energies. The bulk's values are calculated likewise, along the same direction. The nominal thickness is that of a layer that holds the conductor's atoms at the bulk's mean volume for an atom. The excess energy is at 0 K, over as much of the bulk crystal as its atoms make. 1 fΩ m² is 10⁻¹⁵ Ω m², and one quantum is 77.5 µS.", "structure_found_by": "It's a flat cut through the crystal. It keeps r²SCAN's bulk lattice along its plane, in the shortest repeat. PBEsol relaxed all its atoms, both as cut and from a shaken start with no symmetry. The shaken one ended no lower, to within 5 meV, so r²SCAN then relaxed the other. Longer repeats and other packings weren't searched, so it needn't be the lowest form, and a real film might reconstruct or break up. r²SCAN's relaxation has 0.1 eV of smearing, and k-points that span 40 Å or more. With those it also tried a start with parallel moments and one with mixed signs. The cell is 0.015 eV lower with moments, so it was relaxed again with them, and the other methods start from those. Each method's final run also started from larger moments, whose state is taken, with no further relaxation, if it's over 3 meV lower. Another magnetic order may be lower still.", "tests": "Our sums gave free electrons' exact conductance within 1% in one, two and three dimensions, but they can miscount at a node or a small gap, usually upwards, unless the mesh there is very fine. Several metals' bulk conductances are within about 1% of those that a second code, our DFT code, gave by another method, and CoSi's and CuAl2's within 3%. A finer mesh moved most tested bulks' by at most about 1%. In seven films, of Cu, Ru, Mo, NiAl, MoP, CoSi and NbAs, a cutoff of 600 eV, 5 Å more vacuum, denser k-points or a finer mesh for the bands moved r²SCAN's conductance by at most 1.1%, its excess energy by 0.4% and its work function by 0.03 eV (0.7%). ", "lab_check": "The conductance hasn't been checked against measurements. The work functions missed our check, on 24 clean faces of ten elements, in films of 1.5 nm or more, against Derry, Kern and Worth's recommended values (as arXiv:1902.07811 quotes them). On average r²SCAN's were 0.28 eV (5.9%) off, PBEsol's 0.20 eV (4.2%) and RPBE's 0.41 eV (8.7%), mostly too low, where our mark was 5%. Their changes between faces were 38 to 43% off, against a mark of 35%, though about 89% had the right sign.", "doubts": ["Some of these results are doubtful; see the notes after them."], "results": {"r²SCAN": {"ballistic_conductance_along": {"[1-210]": {"in_quanta_of_2e2_over_h_per_nm_of_width": 16.9, "per_area_of_the_cross_section_per_fOhm_m2": 1.39, "the_bulk's_per_fOhm_m2": 1.46, "over_the_bulk's": 0.956, "quanta_with_the_chemical_potential_shifted_by_eV": {"-0.2": 15.5, "-0.1": 16.0, "+0.1": 18.6, "+0.2": 19.9}, "percent_in_the_up_spin": 52, "conductivity_over_the_bulk's_if_all_states_had_one_lifetime": 0.744}, "[0001]": {"in_quanta_of_2e2_over_h_per_nm_of_width": 13.7, "per_area_of_the_cross_section_per_fOhm_m2": 1.13, "the_bulk's_per_fOhm_m2": 1.68, "over_the_bulk's": 0.675, "quanta_with_the_chemical_potential_shifted_by_eV": {"-0.2": 13.4, "-0.1": 13.3, "+0.1": 15.5, "+0.2": 16.3}, "percent_in_the_up_spin": 56, "conductivity_over_the_bulk's_if_all_states_had_one_lifetime": 0.388}}, "density_of_states_at_the_chemical_potential_per_eV_and_atom_of_the_conductor": 1.03, "the_bulk's_density_of_states": 0.771, "work_function_eV": 4.71, "excess_energy_eV_per_atom": 0.576, "excess_energy_per_nominal_surface_J_m2": 3.2, "moments_in_the_atoms'_spheres_muB": {"least": -0.04, "most": 0.37, "sum": 0.88}}, "PBEsol": {"lengths_scaled_by": 0.9942, "ballistic_conductance_along": {"[1-210]": {"in_quanta_of_2e2_over_h_per_nm_of_width": 16.4, "per_area_of_the_cross_section_per_fOhm_m2": 1.36, "the_bulk's_per_fOhm_m2": 1.47, "over_the_bulk's": 0.924, "quanta_with_the_chemical_potential_shifted_by_eV": {"-0.2": 15.7, "-0.1": 16.1, "+0.1": 18.5, "+0.2": 20.4}, "conductivity_over_the_bulk's_if_all_states_had_one_lifetime": 0.68}, "[0001]": {"in_quanta_of_2e2_over_h_per_nm_of_width": 15.6, "per_area_of_the_cross_section_per_fOhm_m2": 1.3, "the_bulk's_per_fOhm_m2": 1.69, "over_the_bulk's": 0.766, "quanta_with_the_chemical_potential_shifted_by_eV": {"-0.2": 12.1, "-0.1": 13.8, "+0.1": 16.7, "+0.2": 17.7}, "conductivity_over_the_bulk's_if_all_states_had_one_lifetime": 0.416}}, "density_of_states_at_the_chemical_potential_per_eV_and_atom_of_the_conductor": 1.23, "the_bulk's_density_of_states": 0.777, "work_function_eV": 4.84, "excess_energy_eV_per_atom": 0.612, "excess_energy_per_nominal_surface_J_m2": 3.43, "moments_in_the_atoms'_spheres_muB": "none"}, "RPBE": {"lengths_scaled_by": 1.0099, "ballistic_conductance_along": {"[1-210]": {"in_quanta_of_2e2_over_h_per_nm_of_width": 16.3, "per_area_of_the_cross_section_per_fOhm_m2": 1.33, "the_bulk's_per_fOhm_m2": 1.43, "over_the_bulk's": 0.927, "quanta_with_the_chemical_potential_shifted_by_eV": {"-0.2": 15.3, "-0.1": 15.5, "+0.1": 18.5, "+0.2": 19.8}, "percent_in_the_up_spin": 50, "conductivity_over_the_bulk's_if_all_states_had_one_lifetime": 0.68}, "[0001]": {"in_quanta_of_2e2_over_h_per_nm_of_width": 15.3, "per_area_of_the_cross_section_per_fOhm_m2": 1.25, "the_bulk's_per_fOhm_m2": 1.65, "over_the_bulk's": 0.761, "quanta_with_the_chemical_potential_shifted_by_eV": {"-0.2": 12.2, "-0.1": 13.6, "+0.1": 16.7, "+0.2": 17.5}, "percent_in_the_up_spin": 51, "conductivity_over_the_bulk's_if_all_states_had_one_lifetime": 0.417}}, "density_of_states_at_the_chemical_potential_per_eV_and_atom_of_the_conductor": 1.33, "the_bulk's_density_of_states": 0.845, "work_function_eV": 4.55, "excess_energy_eV_per_atom": 0.506, "excess_energy_per_nominal_surface_J_m2": 2.75, "moments_in_the_atoms'_spheres_muB": {"least": -0.01, "most": 0.1, "sum": 0.24}}, "PBEsol+SOC": {"lengths_scaled_by": 0.9942, "ballistic_conductance_along": {"[1-210]": {"in_quanta_of_2e2_over_h_per_nm_of_width": 16.0, "per_area_of_the_cross_section_per_fOhm_m2": 1.33, "the_bulk's_per_fOhm_m2": 1.46, "over_the_bulk's": 0.913, "quanta_with_the_chemical_potential_shifted_by_eV": {"-0.2": 15.4, "-0.1": 15.9, "+0.1": 17.5, "+0.2": 18.4}, "conductivity_over_the_bulk's_if_all_states_had_one_lifetime": 0.619}, "[0001]": {"in_quanta_of_2e2_over_h_per_nm_of_width": 14.7, "per_area_of_the_cross_section_per_fOhm_m2": 1.22, "the_bulk's_per_fOhm_m2": 1.66, "over_the_bulk's": 0.736, "quanta_with_the_chemical_potential_shifted_by_eV": {"-0.2": 11.6, "-0.1": 13.0, "+0.1": 15.2, "+0.2": 15.8}, "conductivity_over_the_bulk's_if_all_states_had_one_lifetime": 0.382}}, "density_of_states_at_the_chemical_potential_per_eV_and_atom_of_the_conductor": 1.24, "the_bulk's_density_of_states": 0.78}}, "agreement_on_the_conductance_per_area": {"[1-210]": {"range_across_methods_as_percent_of_their_mean": 5, "it_is": "below the bulk's in every method"}, "[0001]": {"range_across_methods_as_percent_of_their_mean": 13, "it_is": "below the bulk's in every method"}}, "inside_the_film": {"about": "In r²SCAN. The shares of the conductance along [1-210] weigh each state by its projections on the atoms' spheres, which favour d orbitals.", "layers": 8, "spacings_of_the_top_layers_in_the_bulk_and_here_A": [[0.782, 0.673], [1.564, 1.543], [0.782, 0.766]], "percent_of_the_conductance_by_layer_from_the_top": [["Ru", 14.0], ["Ru", 13.0], ["Ru", 12.3], ["Ru", 10.7], ["Ru", 10.7], ["Ru", 12.3], ["Ru", 13.0], ["Ru", 14.0]]}, "structure_in_r²SCAN": {"repeat_A": [[2.7086, 0.0, 0.0], [0.0, 4.2646, 0.0]], "currents'_directions": {"[1-210]": [1.0, 0.0, 0.0], "[0001]": [0.0, 1.0, 0.0]}, "atoms_A": [["Ru", 0.0, 5.331, 7.606], ["Ru", 1.354, 3.198, 8.279], ["Ru", 1.354, 5.331, 9.821], ["Ru", 0.0, 3.198, 10.587], ["Ru", 0.0, 5.331, 12.213], ["Ru", 1.354, 3.198, 12.979], ["Ru", 1.354, 5.331, 14.521], ["Ru", 0.0, 3.198, 15.194]], "their_moments_muB": [0.37, 0.08, 0.04, -0.02, -0.02, 0.04, 0.08, 0.37]}, "notes_on_the_results": {"doubts": ["It has moments in r²SCAN, unlike the bulk in these runs. r²SCAN tends to overestimate a metal's moments, so they may be too large or spurious.", "The methods differ by over half on the largest moment, which is part of their spread."]}, "run_times": ["r²SCAN relaxation of a bulk crystal, in VASP, 2 runs (2 atoms): 24 to 67 s each on 16 vCPUs (AMD EPYC).", "r²SCAN bands of a bulk crystal, in VASP (2 atoms): 178 s on 16 vCPUs (AMD EPYC).", "PBEsol relaxation of a bulk crystal, in VASP, 2 runs (2 atoms): 9 to 29 s each on 16 vCPUs (AMD EPYC).", "PBEsol bands of a bulk crystal, in VASP (2 atoms): 74 s on 16 vCPUs (AMD EPYC).", "RPBE relaxation of a bulk crystal, in VASP, 2 runs (2 atoms): 18 to 44 s each on 16 vCPUs (AMD EPYC, Intel Xeon).", "RPBE bands of a bulk crystal, in VASP (2 atoms): 67 s on 16 vCPUs (AMD EPYC).", "PBEsol bands with spin–orbit coupling of a bulk crystal, in VASP (2 atoms): 340 s on 16 vCPUs (AMD EPYC).", "PBEsol relaxation of a film, in VASP, 2 runs (8 atoms): 176 to 254 s each on 16 vCPUs (AMD EPYC).", "r²SCAN relaxation of a film, in VASP, 2 runs (8 atoms): 454 to 1,034 s each on 16 vCPUs (AMD EPYC).", "r²SCAN single point of a film, in VASP, 3 runs (8 atoms): 562 to 1,318 s each on 16 vCPUs (AMD EPYC).", "r²SCAN bands of a film, in VASP (8 atoms): 12,165 s on 16 vCPUs (AMD EPYC).", "r²SCAN single point of a bulk crystal, in VASP (2 atoms): 294 s on 16 vCPUs (AMD EPYC).", "PBEsol bands of a film, in VASP (8 atoms): 5,610 s on 16 vCPUs (AMD EPYC).", "PBEsol single point of a film, in VASP (8 atoms): 463 s on 16 vCPUs (AMD EPYC).", "PBEsol single point of a bulk crystal, in VASP (2 atoms): 55 s on 16 vCPUs (AMD EPYC).", "RPBE bands of a film, in VASP (8 atoms): 6,120 s on 16 vCPUs (AMD EPYC).", "RPBE single point of a film, in VASP (8 atoms): 287 s on 16 vCPUs (Intel Xeon).", "RPBE single point of a bulk crystal, in VASP (2 atoms): 94 s on 16 vCPUs (AMD EPYC).", "PBEsol bands with spin–orbit coupling of a film, in VASP (8 atoms): 12,714 s on 16 vCPUs (AMD EPYC)."]}